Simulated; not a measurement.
{"formula": "Cd3ZnTe4", "space_group": "P-43m", "property": "second-order optical susceptibility", "method": {"name": "r²SCAN perturbation theory to third order, for the electrons at low frequency with the ions held, on the structure from r²SCAN+rVV10", "program": "The DFT code, with our own scripts for the figures over directions", "known_error": "In our tests on CdTe, ZnGeP₂, GaAs and ZnO, whose gaps in r²SCAN are under 1.5 eV, the largest entries were 1.2, 1.2, 1.35 and 3.2 times those measured with infrared light (ZnO's by Zu et al., arXiv:2304.14532), and a smaller entry was far rougher."}, "notes": ["The response has local fields but no excitons, and keeps r²SCAN's own gap, which is about 1.3 eV on its k-mesh, though a mesh can miss the band edges.", "d is half of χ⁽²⁾, in Voigt's notation with x, y and z along a, b and c. Symmetry, and Kleinman's at low frequency, gives the entries that aren't listed, and all change sign in the inverted crystal.", "A powder's d is Kurtz and Perry's root mean square over orientations, which ignores phase matching. The largest d is a size, without its sign.", "A direction in square brackets is a lattice vector's.", "The values leave out spin–orbit coupling.", "The remaining notes are on the crystal's structure and ground state.", "The gap in r²SCAN+rVV10 is typically 20 to 30% too narrow, by our tests.", "With spin–orbit coupling a gap in r²SCAN+rVV10 is usually too narrow, so it needn't be nearer the real one than the gap without."], "structure": {"cell": {"a": 6.406}, "sites": [["Cd", "3c", 0, 0.5, 0.5], ["Zn", "1a", 0, 0, 0], ["Te", "4e", 0.2393, 0.2393, 0.2393]], "relaxed_in": "r²SCAN+rVV10", "starting_structure": "an ordered model of a disordered alloy, made by putting other elements into a structure from the Materials Project or the Crystallography Open Database and relaxing it with the learned potential PET-OMat"}, "values": {"powder_d_pm_per_V": 54.6, "largest_d_with_pump_and_harmonic_polarised_alike_pm_per_V": 74.6, "light_polarised_for_that_d": "along [111]", "d_pm_per_V": {"d14": 64.6}, "refractive_index": 2.755, "miller_ratio_pm_per_V": 0.191}, "ground_state": {"method": "r²SCAN+rVV10", "program": "dft", "energy_above_hull_meV_per_atom": 8, "magnetic_order": "none"}, "notes_on_the_results": {"notes": ["Miller's ratio is the powder's d over the cube of the mean linear susceptibility. The run bounds its own numerical error at 0.11 pm/V in an entry of d."]}, "run_times": {"this_property": ["r²SCAN DFPT Raman tensors and χ⁽²⁾ with their ground state (8 atoms, 4×4×4 k-mesh, 8×8×8 k-mesh for the density and further k-points of its own for the field's response): 5.7 min on 16 vCPUs (Intel Xeon)."]}}